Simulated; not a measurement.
{"conductor": "TaN (WC type)", "space_group": "P-6m2 (187)", "shape": "a free-standing wire along [2-1-10]", "atoms_in_the_bare_cut's_repeat": "Ta38N38", "nominal_diameter_nm_at_r²SCAN's_lattice": 1.88, "series": ["The wires of TaN (WC type) along [2-1-10]"], "about": "The ballistic conductance counts the channels that are open along the current, with the atoms at rest. It's the most that this perfect periodic structure could pass, with ideal contacts, and isn't a resistivity: a real line conducts far less once it's longer than a mean free path, and roughness can scatter its surface's states most.", "method": "Plane-wave PAW DFT in VASP, in r²SCAN, PBEsol and RPBE, at 450 eV, with the datasets N and Ta_pv, about 11 Å of vacuum and no dipole correction. The structure is r²SCAN's, and in PBEsol and RPBE it's scaled evenly to that method's own bulk volume, without being relaxed again. The self-consistent run, which gives the work function, has a Gaussian smearing of 0.06 eV, and k-points that span 60 Å or more. In its fixed potential we took the bands and their slopes at 27 k-points in r²SCAN. Our own script then continued each level linearly across its cell of that mesh, found the chemical potential at 300 K, and averaged the number of open channels over the electrons' energies. The bulk's values are calculated likewise, along the same direction. The nominal diameter and cross-section are those of a cylinder that holds the conductor's atoms at the bulk's mean volume for an atom. The excess energy is at 0 K, over as much of the bulk crystal as its atoms make. 1 fΩ m² is 10⁻¹⁵ Ω m², and one quantum is 77.5 µS.", "structure_found_by": "Of the round cuts of about this diameter through the crystal, we took the one that breaks the fewest bonds for its girth and keeps near the formula, by a count of bonds and not by DFT. It keeps r²SCAN's bulk lattice along its axis, in the shortest repeat. PBEsol relaxed all its atoms, both as cut and from a shaken start with no symmetry. The shaken one ended no lower, to within 18 meV, so r²SCAN then relaxed the other. Longer repeats and other packings weren't searched, so it needn't be the lowest form, and a real wire might reconstruct or break up. r²SCAN's relaxation has 0.1 eV of smearing, and k-points that span 40 Å or more. With those it also tried a start with parallel moments and one with mixed signs. The cell is 0.597 eV lower with moments, so it was relaxed again with them, and the other methods start from those. Each method's final run also started from larger moments, whose state is taken, with no further relaxation, if it's over 3 meV lower. Another magnetic order may be lower still.", "tests": "Our sums gave free electrons' exact conductance within 1% in one, two and three dimensions, but they can miscount at a node or a small gap, usually upwards, unless the mesh there is very fine. Several metals' bulk conductances are within about 1% of those that a second code, our DFT code, gave by another method, and CoSi's and CuAl2's within 3%. A finer mesh moved most tested bulks' by at most about 1%. In six wires, of Cu, Ru, Mo, NiAl, CoSi and NbAs, a cutoff of 600 eV, 5 Å more vacuum or denser k-points in the self-consistent run moved r²SCAN's conductance by at most 1.3%, its excess energy by 0.2% and its work function by 0.09 eV (2%). Two other settings matter more. ", "lab_check": "The conductance hasn't been checked against measurements. The work functions missed our check, on 24 clean faces of ten elements, in films of 1.5 nm or more, against Derry, Kern and Worth's recommended values (as arXiv:1902.07811 quotes them). On average r²SCAN's were 0.28 eV (5.9%) off, PBEsol's 0.20 eV (4.2%) and RPBE's 0.41 eV (8.7%), mostly too low, where our mark was 5%. Their changes between faces were 38 to 43% off, against a mark of 35%, though about 89% had the right sign.", "doubts": ["Some of these results are doubtful; see the notes after them."], "results": {"r²SCAN": {"ballistic_conductance_along": {"[2-1-10]": {"in_quanta_of_2e2_over_h": 10.9, "per_area_of_the_cross_section_per_fOhm_m2": 0.302, "the_bulk's_per_fOhm_m2": 0.0358, "over_the_bulk's": 8.43, "percent_in_the_up_spin": 52, "conductivity_over_the_bulk's_if_all_states_had_one_lifetime": 7.9}}, "density_of_states_at_the_chemical_potential_per_eV_and_atom_of_the_conductor": 0.186, "the_bulk's_density_of_states": 0.0277, "work_function_eV": 4.58, "excess_energy_eV_per_atom": 0.483, "excess_energy_per_nominal_surface_J_m2": 3.39, "moments_in_the_atoms'_spheres_muB": {"least": -0.36, "most": 0.53, "sum": 0.02}}, "PBEsol": {"lengths_scaled_by": 0.9952, "ballistic_conductance_along": {"[2-1-10]": {"in_quanta_of_2e2_over_h": 13.4, "per_area_of_the_cross_section_per_fOhm_m2": 0.377, "the_bulk's_per_fOhm_m2": 0.0464, "over_the_bulk's": 8.12, "percent_in_the_up_spin": 52, "conductivity_over_the_bulk's_if_all_states_had_one_lifetime": 6.96}}, "density_of_states_at_the_chemical_potential_per_eV_and_atom_of_the_conductor": 0.26, "the_bulk's_density_of_states": 0.0345, "work_function_eV": 4.57, "excess_energy_eV_per_atom": 0.501, "excess_energy_per_nominal_surface_J_m2": 3.54, "moments_in_the_atoms'_spheres_muB": {"least": -0.31, "most": 0.45, "sum": 0.23}}, "RPBE": {"lengths_scaled_by": 1.0087, "ballistic_conductance_along": {"[2-1-10]": {"in_quanta_of_2e2_over_h": 13.2, "per_area_of_the_cross_section_per_fOhm_m2": 0.36, "the_bulk's_per_fOhm_m2": 0.0413, "over_the_bulk's": 8.71, "percent_in_the_up_spin": 52, "conductivity_over_the_bulk's_if_all_states_had_one_lifetime": 7.8}}, "density_of_states_at_the_chemical_potential_per_eV_and_atom_of_the_conductor": 0.253, "the_bulk's_density_of_states": 0.034, "work_function_eV": 4.41, "excess_energy_eV_per_atom": 0.413, "excess_energy_per_nominal_surface_J_m2": 2.84, "moments_in_the_atoms'_spheres_muB": {"least": -0.34, "most": 0.5, "sum": 0.06}, "another_state_of_the_spins": {"from": "larger starting moments", "the_cell's_energy_over_the_state_above_eV": 0.006, "moments_muB": {"least": -0.34, "most": 0.5, "sum": 0.18}}}}, "agreement_on_the_conductance_per_area": {"[2-1-10]": {"range_across_methods_as_percent_of_their_mean": 22, "it_is": "above the bulk's in every method"}}, "inside_the_wire": {"about": "In r²SCAN. The shares of the conductance along [2-1-10] weigh each state by its projections on the atoms' spheres, which favour d orbitals.", "a_bond_joins_atoms_of_the_ideal_cut_within_A": 2.67, "percent_of_the_bulk's_bonds_lost": 12, "mean_change_in_a_bond's_length_percent": -0.7, "widest_distance_across_between_nuclei_A": 18.4, "percent_of_atoms_that_lost_a_bond": 33, "percent_of_the_conductance_on_those": 69}, "structure_in_r²SCAN": {"repeat_A": [[2.9372, 0.0, 0.0]], "currents'_directions": {"[2-1-10]": [1.0, 0.0, 0.0]}, "atoms_A": [["N", 1.469, 7.424, 12.122], ["Ta", 0.0, 6.01, 12.994], ["Ta", 0.0, 8.894, 12.941], ["N", 0.0, 7.494, 14.66], ["N", 1.469, 4.545, 12.187], ["Ta", 1.469, 6.09, 15.533], ["Ta", 1.469, 5.924, 10.462], ["Ta", 1.469, 8.938, 15.482], ["Ta", 1.469, 8.812, 10.403], ["N", 0.0, 4.662, 14.709], ["N", 1.468, 10.307, 12.072], ["N", 0.0, 7.341, 9.588], ["N", 0.0, 10.354, 14.609], ["Ta", 0.0, 3.118, 13.09], ["N", 1.469, 7.517, 17.216], ["N", 0.0, 4.469, 9.662], ["Ta", 0.0, 11.791, 12.893], ["N", 0.0, 10.215, 9.544], ["Ta", 1.469, 3.25, 15.59], ["Ta", 1.469, 3.027, 10.556], ["N", 1.469, 4.693, 17.246], ["Ta", 0.0, 6.093, 18.09], ["Ta", 0.0, 5.862, 7.916], ["Ta", 1.468, 11.813, 15.427], ["Ta", 1.468, 11.702, 10.356], ["N", 1.468, 10.354, 17.152], ["Ta", 0.0, 8.941, 18.045], ["Ta", 0.0, 8.727, 7.857], ["N", 1.469, 1.748, 12.329], ["N", 0.0, 1.922, 14.862], ["N", 1.469, 7.27, 7.036], ["N", 1.468, 13.166, 12.025], ["N", 0.0, 13.204, 14.584], ["N", 0.0, 1.648, 9.74], ["N", 1.469, 4.408, 7.108], ["Ta", 0.0, 3.236, 18.069], ["Ta", 0.0, 2.994, 8.014], ["N", 1.469, 10.141, 6.993], ["N", 0.0, 7.522, 19.763], ["Ta", 0.0, 11.786, 17.959], ["Ta", 0.0, 11.592, 7.822], ["N", 0.0, 13.087, 9.437], ["N", 1.469, 1.788, 17.206], ["Ta", 0.0, 0.168, 12.283], ["N", 0.0, 4.626, 19.805], ["N", 1.468, 13.228, 17.131], ["Ta", 1.469, 0.38, 15.337], ["Ta", 1.469, 0.134, 9.273], ["Ta", -0.001, 14.806, 12.837], ["N", 0.0, 10.398, 19.711], ["Ta", 1.469, 6.066, 20.618], ["Ta", 1.469, 5.809, 5.312], ["Ta", 1.469, 8.985, 20.58], ["Ta", 1.469, 8.665, 5.265], ["Ta", 1.468, 14.748, 15.472], ["Ta", 1.468, 14.594, 10.205], ["N", 1.469, 1.652, 7.242], ["N", 1.469, 12.941, 6.926], ["N", 1.469, -0.65, 11.053], ["N", 0.0, 7.225, 4.673], ["N", 0.0, -0.529, 14.048], ["Ta", 0.0, 0.383, 17.978], ["Ta", 0.0, 0.403, 6.404], ["Ta", 1.469, 3.06, 20.477], ["Ta", 1.469, 2.99, 5.469], ["N", 0.0, 1.841, 19.664], ["N", 0.0, 4.316, 4.751], ["Ta", 1.468, 11.898, 20.408], ["Ta", 1.469, 11.496, 5.324], ["N", 1.468, 15.77, 11.792], ["Ta", 0.0, 14.59, 18.139], ["Ta", 0.0, 14.397, 7.709], ["N", 0.0, 10.136, 4.66], ["N", -0.001, 15.8, 14.591], ["N", 0.0, 13.141, 19.623], ["N", 0.0, -0.643, 8.126]], "their_moments_muB": [0.0, 0.0, 0.0, 0.0, 0.0, 0.01, 0.0, -0.01, 0.0, 0.0, 0.0, 0.0, 0.0, 0.0, 0.0, 0.0, 0.0, 0.0, 0.01, 0.0, 0.0, 0.0, -0.02, -0.01, 0.0, 0.0, 0.0, 0.0, 0.0, 0.0, 0.0, 0.01, 0.0, 0.0, 0.0, 0.0, -0.03, 0.0, 0.0, -0.01, -0.02, -0.01, 0.0, 0.01, 0.01, 0.0, 0.02, -0.01, -0.04, -0.01, 0.39, 0.0, -0.29, -0.01, -0.02, 0.03, -0.02, 0.0, 0.0, 0.0, 0.0, 0.45, -0.33, -0.3, -0.04, -0.02, -0.04, -0.11, -0.35, -0.01, 0.25, 0.54, -0.01, -0.01, -0.01, 0.01]}, "notes_on_the_results": {"doubts": ["An atom moved by 1.5 Å from the ideal cut, so this has partly rebuilt itself, and may no longer have the named faces or the crystal's packing.", "It has moments in r²SCAN, unlike the bulk in these runs. r²SCAN tends to overestimate a metal's moments, so they may be too large or spurious.", "In RPBE two starts ended in different states of the spins. "]}, "run_times": ["r²SCAN relaxation of a bulk crystal, in VASP, 2 runs (2 atoms): 12 to 44 s each on 16 vCPUs (AMD EPYC, Intel Xeon).", "r²SCAN bands of a bulk crystal, in VASP (2 atoms): 494 s on 16 vCPUs (AMD EPYC).", "PBEsol relaxation of a bulk crystal, in VASP, 2 runs (2 atoms): 13 to 15 s each on 16 vCPUs (Intel Xeon).", "PBEsol bands of a bulk crystal, in VASP (2 atoms): 133 s on 16 vCPUs (Intel Xeon).", "RPBE relaxation of a bulk crystal, in VASP, 2 runs (2 atoms): 20 to 30 s each on 16 vCPUs (AMD EPYC).", "RPBE bands of a bulk crystal, in VASP (2 atoms): 160 s on 16 vCPUs (AMD EPYC).", "PBEsol relaxation of a wire, in VASP, 2 runs (76 atoms): 13,293 to 13,708 s each on 32 vCPUs (AMD EPYC, Intel Xeon).", "r²SCAN relaxation of a wire, in VASP, which ended unfinished, 4 runs (76 atoms): 9,991 to 34,880 s each on 32 vCPUs (AMD EPYC).", "r²SCAN relaxation of a wire, in VASP, 2 runs (76 atoms): 3,332 to 9,737 s each on 32 vCPUs (AMD EPYC).", "r²SCAN single point of a wire, in VASP, 3 runs (76 atoms): 5,317 to 17,508 s each on 32 vCPUs (AMD EPYC, Intel Xeon).", "r²SCAN bands of a wire, in VASP (76 atoms): 13,972 s on 32 vCPUs (Intel Xeon).", "r²SCAN single point of a bulk crystal, in VASP (2 atoms): 99 s on 16 vCPUs (AMD EPYC).", "PBEsol bands of a wire, in VASP (76 atoms): 11,239 s on 32 vCPUs (Intel Xeon).", "PBEsol single point of a wire, in VASP (76 atoms): 4,903 s on 32 vCPUs (Intel Xeon).", "PBEsol single point of a bulk crystal, in VASP (2 atoms): 27 s on 16 vCPUs (AMD EPYC).", "RPBE bands of a wire, in VASP (76 atoms): 15,948 s on 32 vCPUs (AMD EPYC).", "RPBE single point of a wire, in VASP (76 atoms): 5,740 s on 32 vCPUs (AMD EPYC).", "RPBE single point of a bulk crystal, in VASP (2 atoms): 30 s on 16 vCPUs (Intel Xeon)."]}